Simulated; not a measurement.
{"formula": "V2WMn3", "space_group": "P4/mmm", "property": "optical response and colour of a metal", "method": {"name": "r²SCAN", "program": "dft", "known_error": "In our tests on 21 metals, its reflectance near 633 nm missed the measured one by 4 percentage points in the median, but by 19 to 28 in copper, TiN and AuAl₂, and in an earlier test by 38 in VN."}, "notes": ["The spectrum is that of independent particles, without local fields or spin–orbit coupling. The free electrons' damping isn't calculated, but taken as 0.1 eV. The transitions between bands are smeared by 0.1 eV, and their lifetimes, which would smooth peaks and dips, are left out.", "A reflectance is a flat surface's at normal incidence, and the colour is that of its mirror reflection in daylight. They and ε are means over polarisations. The film is free-standing and has that mean ε, and the sunlight is AM1.5G. The sphere is far smaller than the wavelength, and a value for a range is a mean over photon energy. The dip is the lowest clear local minimum from 390 to 750 nm, and its place is only rough.", "These are the figures of the magnetic order that is given, and can change much with that order. The plasma energy and colour can be far off if the moments are false.", "The lowest plasmon is taken as the first energy at which ε₁ rises through zero with an ε₂ under 2, or under 5 if that zero is sharp. The strongest peak of energy loss can lie far higher. Over 8 eV ε₁ often grazes zero, so the plasmon can be many eV wide, and another zero could have counted. Its energy hasn't been tested against measurement.", "The remaining notes are on the crystal's structure and ground state.", "r²SCAN can give a metal moments that are too large, or that the real one lacks, and can choose the wrong order.", "r²SCAN's large moments on V made several metals' volumes over 5% too large in our tests."], "values": {"unscreened_plasma_energy_of_free_electrons_eV": 4.77, "least_unscreened_plasma_energy_over_polarisations_eV": 4.36, "polarisation_of_plasmon_and_onset": "across c", "lowest_plasmon_eV": 16.39, "interband_onset_eV": null, "reflectance_percent": {"450 nm": 48, "550 nm": 48, "633 nm": 49, "650 nm": 49}, "permittivity_at_633_nm": {"ε1": 5.0, "ε2": 18}, "dip_in_reflectance": {"wavelength_nm": 460, "reflectance_percent": 47}, "interband_ε2": {"0.5 eV": 59, "0.75 eV": 39, "1 eV": 33, "1.25 eV": 28, "1.5 eV": 22, "2 eV": 18, "3 eV": 22, "5 eV": 12}, "colour_CIELAB": {"L*": 75, "a*": 1, "b*": 0, "C*": 1}, "sunlight_absorbed_by_an_opaque_piece_percent": 43, "daylight_through_a_10_nm_film_percent": 24, "width_of_hyperbolic_range_eV": 0.0, "absorption_of_a_small_sphere_in_water_um2_per_um3": {"400 to 700 nm": 10, "700 to 1350 nm": 5.5}, "mean_interband_ε2_from_800_to_2500_nm": 34}, "structure": {"cell": {"a": 2.959, "c": 9.135}, "sites": [["V", "2g", 0, 0, 0.3351], ["W", "1a", 0, 0, 0], ["Mn", "1d", 0.5, 0.5, 0.5], ["Mn", "2h", 0.5, 0.5, 0.1755]], "relaxed_in": "r²SCAN", "starting_structure": "a calculated one from the Alexandria database"}, "ground_state": {"method": "r²SCAN", "program": "dft", "energy_above_hull_meV_per_atom": 105, "magnetic_order": "ferrimagnetic"}, "notes_on_the_results": {"notes": ["The free electrons' plasma energy is 4.77 eV (5.0 across c and 4.4 along c). The plasmon is given for light polarised across c, where the crystal conducts best. That polarisation's ε₁ first rises through zero at 1.59 eV, but with an ε₂ of 21 that is too damped to count as a plasmon. The lowest zero that is sharp, or has little loss, is the plasmon at 16.39 eV.", "Up to 8 eV, the mean ε₂ of the transitions between bands has a local peak of 27 at 3.4 eV. For light polarised across c, the ε₂ of the transitions between bands is already over 1 at 0.3 eV, the lowest energy that is looked at, so no onset is given. A clear window, in which it stays under 1 just above the plasmon, is looked for only where the plasmon lies under 5 eV.", "The absorption of a small sphere of it in water has no strong, clear peak between 0.5 and 5 eV, but rises to 41 μm² per μm³ by 5 eV. The sphere's plasmon needs ε₁ near −3.5 and a small ε₂.", "From 1.09 eV to 1.58 eV, ε₁ is negative for one polarisation and positive for another. But to count as hyperbolic it has to be larger in size than ε₂ in both, and no such range is 0.05 eV wide. Within that stretch it comes nearest at 1.36 eV, where ε is −7.1 + 22i across c and 4.5 + 28i along c."]}, "run_times": {"this_property": ["r²SCAN single point with independent-particle optics (6 atoms, 1,152 k-points, 102 bands, k·p interpolation between the k-points, spin-polarised): 2.0 min on 4 vCPUs (AMD EPYC)."]}}